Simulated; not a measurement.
{"formula": "BaP10", "space_group": "Cmc2_1", "property": "lattice thermal conductivity", "of": {"temperature_K": 300}, "method": {"name": "the phonons' Boltzmann equation with three-phonon, four-phonon and isotope scattering, and wave-like tunnelling between branches, on forces from r²SCAN", "program": "The DFT code, phono3py 4.13 and FourPhonon 1.3, with our own scripts for the force constants", "known_error": "In our test of r²SCAN near 300 K on 44 crystals that are bonded in three dimensions, it lay typically 13% above single crystals' measured values and 50% above polycrystals', and one in ten was off by a factor of 2."}, "notes": ["The conductivity is a mean over directions, for the perfect lattice as it is at 0 K, whether or not that survives to this temperature.", "The force constants were fitted to the forces in 70 randomly displaced supercells, with Born charges found by perturbation theory with r²SCAN.", "The strongest bonds set the cubic forces' share, which says little of a loosely held atom.", "The carriers' medians are weighted by the heat that each mode carries, and that of the free path needn't be the product of the other two. These medians follow whichever modes still carry the heat, so more scattering can raise them.", "The carriers' speed along a direction is only its part that way, and the figures that name no direction are of the mean.", "Branches are counted from the lowest at each wavevector.", "The phonons' mesh has 210 wavevectors, and a listed mode's share of the heat is that of all its equivalent wavevectors together. The modes nearest Γ also stand for the longer waves that the mesh misses, so their shares, and those of the lowest frequencies, depend on the mesh.", "Tunnelling between branches is in the conductivity, and is left out of the shares of the heat and of the medians.", "The grains' walls are taken to scatter every phonon. The values by axis within one grain have the bulk crystal's tunnelling.", "An element's sites are numbered in the order in which the structure lists them.", "Wavevectors q are in the reciprocal axes of the conventional cell.", "The remaining notes are on the crystal's structure and ground state.", "The gap in r²SCAN is typically 20 to 30% too narrow, by our tests."], "values": {"conductivity_W_per_m_K": 2.4, "conductivity_by_axis_W_per_m_K": {"a": 4.7, "b": 0.76, "c": 1.8}, "isotopically_pure_conductivity_W_per_m_K": 2.4, "conductivity_in_100_nm_grains_W_per_m_K": 2.0, "conductivity_by_axis_within_one_100_nm_grain_W_per_m_K": {"a": 4.2, "b": 0.56, "c": 1.4}, "frequency_below_which_heat_is_carried_in_100_nm_grains_cm-1": {"50%": 111, "90%": 210}, "percent_of_heat_by_the_lowest_three_branches_in_100_nm_grains": 22, "lattice_thermal_diffusivity_mm2_per_s": 1.6, "isochoric_heat_capacity_MJ_per_m3_K": 1.53, "heat_carriers": {"median_free_path_nm": 14, "median_speed_km_per_s": 2.2, "median_lifetime_ps": 5.1, "percent_of_heat_capacity_that_carries_half_the_heat": 2.2}, "heat_carriers_along_the_best_direction": {"median_speed_km_per_s": 2.3, "median_lifetime_ps": 4.4, "percent_of_heat_capacity_that_carries_half_the_heat": 2.1}, "heat_carriers_along_the_worst_direction": {"median_speed_km_per_s": 1.5, "median_lifetime_ps": 15, "percent_of_heat_capacity_that_carries_half_the_heat": 0.19}, "frequency_below_which_heat_is_carried_cm-1": {"50%": 85, "90%": 207}, "percent_of_heat_by_frequency_cm-1": {"0 to 50": 31, "50 to 100": 23, "100 to 150": 16, "150 to 200": 20, "200 to 250": 5, "250 to 300": 2, "over 300": 4}, "percent_of_heat_by_branch": {"1": 10, "2": 11, "3": 8, "4": 1, "5": 4, "6": 2, "7 to 66": 64}, "modes_that_carry_the_most_heat": [{"branch": 3, "at": "q = (0, 0, 1/5)", "equivalent_wavevectors": 2, "frequency_cm-1": 24, "speed_km_per_s": 4.1, "lifetime_ps": 45, "percent_of_heat": 3.2}, {"branch": 2, "at": "q = (0, 1/3, 1/5)", "equivalent_wavevectors": 4, "frequency_cm-1": 25, "speed_km_per_s": 2.4, "lifetime_ps": 27, "percent_of_heat": 1.9}, {"branch": 2, "at": "q = (1/7, 0, 1/5)", "equivalent_wavevectors": 4, "frequency_cm-1": 29, "speed_km_per_s": 2.9, "lifetime_ps": 21, "percent_of_heat": 1.8}, {"branch": 2, "at": "q = (1/7, 0, 0)", "equivalent_wavevectors": 2, "frequency_cm-1": 20, "speed_km_per_s": 2.6, "lifetime_ps": 37, "percent_of_heat": 1.7}, {"branch": 8, "at": "q = (1/7, 2/3, 1/5)", "equivalent_wavevectors": 8, "frequency_cm-1": 75, "speed_km_per_s": 5.3, "lifetime_ps": 3.4, "percent_of_heat": 1.6}, {"branch": 3, "at": "q = (0, 1/3, 0)", "equivalent_wavevectors": 2, "frequency_cm-1": 31, "speed_km_per_s": 3.2, "lifetime_ps": 18, "percent_of_heat": 1.5}, {"branch": 2, "at": "q = (0, 0, 1/5)", "equivalent_wavevectors": 2, "frequency_cm-1": 15, "speed_km_per_s": 2.6, "lifetime_ps": 53, "percent_of_heat": 1.5}, {"branch": 8, "at": "q = (1/7, 1/3, 1/5)", "equivalent_wavevectors": 8, "frequency_cm-1": 76, "speed_km_per_s": 4.9, "lifetime_ps": 3.7, "percent_of_heat": 1.4}], "heat_capacity_weighted_anharmonic_linewidth_percent_of_frequency": 1.2, "cubic_forces_at_classical_thermal_displacements_percent_of_harmonic": 16, "four_phonon_percent_of_heat_carrying_phonons_scattering": 11, "tunnelling_percent_of_conductivity": 6}, "structure": {"cell": {"a": 6.485, "b": 12.864, "c": 12.119}, "sites": [["Ba", "4a", 0, 0.1868, 0], ["P", "4a", 0, 0.0682, 0.4482], ["P", "4a", 0, 0.0907, 0.726], ["P", "4a", 0, 0.1879, 0.5779], ["P", "4a", 0, 0.3901, 0.4005], ["P", "4a", 0, 0.4087, 0.2234], ["P", "4a", 0, 0.4471, 0.9404], ["P", "8b", 0.2453, 0.3746, 0.8409], ["P", "8b", 0.2496, 0.0228, 0.1906]], "relaxed_in": "r²SCAN", "starting_structure": "a calculated one from the Materials Project"}, "ground_state": {"method": "r²SCAN", "program": "dft", "energy_above_hull_meV_per_atom": 0, "magnetic_order": "none"}, "notes_on_the_results": {"notes": ["The conductivity would be 15% higher without four-phonon scattering, and 1% lower in the relaxation-time approximation.", "Our own correction for the longest sound waves, which phono3py's mesh samples poorly, gives 7% of the conductivity.", "Tunnelling isn't calculated again for the mean values without four-phonon scattering, with one isotope of each element and in grains, but is held at 0.15 W/(m K).", "By the fitted force constants, the lowest optical mode at Γ is 43 cm⁻¹, moving the atoms mostly along a, with 87% of its kinetic energy on Ba and 13% on P; and the lowest mode of the waves that double the cell, at q = (0, 0, 1/2), is 31 cm⁻¹, moving the atoms mostly along b, with 63% of its kinetic energy on P (14% on P7) and 37% on Ba. Under 40 cm⁻¹ the fit can be off by tens of cm⁻¹, and can hide a weak instability.", "A separate calculation of its harmonic spectrum, by frozen waves, found no imaginary mode at its own wavevectors."]}, "run_times": {"this_property": ["Drawing of randomly displaced supercells: 2 s on 4 vCPUs (Intel Xeon).", "r²SCAN single point, 74 runs: from 10 s (66 atoms, 6 k-points) to 39 s (110 atoms, 2×2×2 k-mesh) on 16 vCPUs (AMD EPYC), summing to 21 min.", "r²SCAN DFPT permittivity and Born charges with their ground state (22 atoms, 48 k-points, further k-points of its own for the field's response): 2.0 min on 16 vCPUs (AMD EPYC).", "phono3py and FourPhonon, phonon Boltzmann transport with three-phonon scattering and randomly sampled four-phonon processes, after a fit of force constants to given forces (22 atoms, 210 three-phonon q-points): 7.2 min on 16 vCPUs (AMD EPYC).", "Together these used 8.2 vCPU-hours."]}}